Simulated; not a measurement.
{"formula": "PaHTeS", "space_group": "R3m", "property": "spin–orbit splittings at the band edges", "method": {"name": "r²SCAN with spin–orbit coupling", "program": "dft", "known_error": "In our tests on 11 semiconductors with no atom heavier than tellurium, r²SCAN's split-off energies were typically 5% under the measured ones (in Carrier and Wei, arXiv:cond-mat/0403409), while its gaps are usually too narrow, and its spin splittings have had only one test against measurement (Sakano et al., arXiv:1205.3005)."}, "notes": ["The bands, and so the gap, were made self-consistent with spin–orbit coupling, with no atom moved.", "Coordinates of k are in the reciprocal axes of the conventional cell.", "The remaining notes are on the crystal's structure and ground state.", "Few compounds of Pa have been made, so a missing competing phase is likelier than usual.", "Without spin–orbit coupling, a narrow gap in r²SCAN+rVV10 of a compound of Sb, Te, Hg or Tl can be too wide as well as too narrow.", "With spin–orbit coupling a gap in r²SCAN+rVV10 is usually too narrow, so it needn't be nearer the real one than the gap without."], "structure": {"cell": {"a": 3.907, "c": 20.263}, "sites": [["Pa", "3a", 0, 0, 0], ["H", "3a", 0, 0, 0.3394], ["Te", "3a", 0, 0, 0.7694], ["S", "3a", 0, 0, 0.5911]], "relaxed_in": "r²SCAN+rVV10", "starting_structure": "a calculated one from the Alexandria database"}, "values": {"r²SCAN_gap_without_the_coupling_eV": 1.08, "r²SCAN_gap_with_the_coupling_eV": 0.8, "valence_top_at": "near k = (0.09, 0.08, 0)", "conduction_bottom_at": "near k = (0.32, 0.36, 0.44)", "valence_spin_splitting_meV": 220, "conduction_spin_splitting_meV": 110}, "ground_state": {"method": "r²SCAN+rVV10", "program": "dft", "energy_above_hull_meV_per_atom": 0, "magnetic_order": "none"}, "notes_on_the_results": {"notes": ["Without the coupling, neither edge is a threefold level that lies clear of the other bands, so no split-off energy is given.", "Spins at the valence edge: the band's two branches lie 225 meV apart. The edge is a valley away from the k-points at which time reversal makes them meet, so it has no linear coefficient. Of such points the band comes nearest to the edge at Γ, 283 meV lower, near which its branches part by 2αk, with α of 1.23 eV Å across [0 0 1] and next to nothing along it.", "Spins at the conduction edge: the band's two branches lie 114 meV apart. The edge is a valley away from the k-points at which time reversal makes them meet, so it has no linear coefficient. Of such points the band comes nearest to the edge at the zone-boundary point k = (0, 0.5, 1), 116 meV higher, near which its branches part by 2αk, with α of 0.16 eV Å along [1 0 0] and next to nothing across it."]}, "run_times": {"this_property": ["r²SCAN single point, 2 runs (4 atoms): 5 s (108 k-points) and 8 s (500 k-points) on 4 vCPUs (AMD EPYC).", "r²SCAN single point with band energies, 4 runs (4 atoms, 108 k-points): from 4 s (bands at 4 k-points) to 14 s (bands at 82 k-points) on 4 vCPUs, summing to 30 s.", "r²SCAN+SOC single point with band energies (4 atoms, 108 k-points, with a search for the band edges over many further k-points): 10 s on 16 vCPUs (AMD EPYC).", "Together these used 5.5 vCPU-minutes."]}}